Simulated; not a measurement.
{"formula": "Ba6RhN2Cl3", "space_group": "C2/m", "property": "relaxed structure and formation energy", "method": {"name": "r²SCAN+rVV10", "program": "dft"}, "notes": ["A learned potential took the relaxation's first steps, and DFT finished it. No distortion of lower symmetry was looked for, except any that an order of spins or orbitals brings, so the crystal may be unstable against one.", "The hull is built from a list of measured and predicted phases of these elements, in the same method. Most of those were relaxed by a learned potential and then loosely by DFT, which in a few left the potential's cell as it was.", "In our tests the cohesive energies of 22 transition metals missed by 0.4 eV per atom on average, and a compound carries its elements' errors in proportion.", "A label such as Ba1 counts that element's sites, in the structure's order.", "The formation energy is relative to bcc Ba, fcc Rh, N₂ molecules and Cl₂ molecules.", "Our list of phases has no other structure of this formula, so none was compared.", "In our tests on compounds of Rh, Ir, Pd, Pt or Au with oxygen or a halogen, the gap in r²SCAN+rVV10 was typically 30 to 50% narrower than HSE06's, which may itself be too wide."], "structure": {"cell": {"a": 7.264, "b": 12.597, "c": 7.945, "beta": 107.89}, "sites": [["Ba", "4i", 0.2882, 0, 0.8014], ["Ba", "8j", 0.244, 0.1775, 0.1985], ["Rh", "2a", 0, 0, 0], ["N", "4g", 0, 0.3327, 0], ["Cl", "2d", 0, 0.5, 0.5], ["Cl", "4h", 0, 0.1629, 0.5]], "relaxed_in": "r²SCAN+rVV10", "before_relaxation": {"source": "a calculated one from the Alexandria database", "space_group": "C2/m", "cell": {"a": 7.416, "b": 12.85, "c": 8.093, "beta": 107.86}, "sites": [["Ba", "4i", 0.289, 0, 0.8012], ["Ba", "8j", 0.2441, 0.1778, 0.1979], ["Rh", "2a", 0, 0, 0], ["N", "4g", 0, 0.3331, 0], ["Cl", "2d", 0, 0.5, 0.5], ["Cl", "4h", 0, 0.1652, 0.5]]}}, "values": {"formation_energy_eV_per_atom": -1.533, "energy_above_hull_meV_per_atom": 0, "cohesive_energy_eV_per_atom": 4.26, "band_gap_eV": 1.63, "gap_is_direct": false, "least_direct_gap_eV": 1.68, "density_g_per_cm3": 5.09, "volume_Å3_per_atom": 28.83, "magnetic_order": "none", "dimensions_of_bonding": 3, "is_polar": false, "nearest_neighbours_Å": {"Ba–N": 2.78, "Ba–Rh": 2.98, "Ba–Cl": 3.22}, "neighbours": {"Ba1": "2 N at 2.79 Å, 1 Rh at 2.98 Å and 3 Cl (1 at 3.22 and 2 at 3.35 Å)", "Ba2": "2 N at 2.78 and 2.79 Å, 1 Rh at 2.99 Å and 3 Cl (1 at 3.24 and 2 at 3.39 Å)", "Rh": "6 Ba (2 at 2.98 and 4 at 2.99 Å) [octahedron, angles 83 to 97°]", "N": "6 Ba (2 at 2.78 and 4 at 2.79 Å)", "Cl1": "6 Ba (2 at 3.22 and 4 at 3.39 Å)", "Cl2": "6 Ba (2 at 3.24, 2 at 3.35 and 2 at 3.39 Å)"}, "shortest_distances_of_other_pairs_Å": {"Ba–Ba": 3.67}, "lowest_mixture_of_other_formulas": [{"formula": "Ba2NCl", "space_group": "R-3m", "share_of_atoms": 0.667, "formation_energy_eV_per_atom": -1.664, "structure_is_from": "the Materials Project"}, {"formula": "Ba3RhCl2", "space_group": "Immm", "share_of_atoms": 0.25, "formation_energy_eV_per_atom": -1.608, "structure_is_by_analogy": true}, {"formula": "Ba2Rh3", "space_group": "Cmce", "share_of_atoms": 0.059, "formation_energy_eV_per_atom": -0.186, "structure_is_from": "OQMD"}, {"formula": "Ba3Rh", "space_group": "C2/m", "share_of_atoms": 0.024, "formation_energy_eV_per_atom": -0.191, "structure_is_by_analogy": true}], "energy_above_that_mixture_meV_per_atom": -6}, "notes_on_the_results": {"notes": ["Through its 2 N and 3 Cl, each Ba shares edges with 8 Ba, and corners with 9 Ba (Ba–N/Cl–Ba 83 to 180°). That count leaves out Rh.", "No moments survive from a start with parallel spins.", "The band gap is indirect, from a point near k = (0.56, 0, 0.1) to the zone-boundary point k = (0, 1, 0.5). The least direct gap lies at the zone-boundary point k = (0, 1, 0.5). Here k is in the reciprocal axes of the conventional cell."], "on_the_method": {"known_error": "On compounds with a large volume per atom in our tests, it missed measured formation enthalpies by 0.06 eV per atom and volumes by 1.7% on average. Its competing phases and elements may have used any of our builds. Put on one zero, their energies agreed within 0.13 meV per atom in nine of ten, but about one magnetic run in fifty ended in another state."}}, "run_times": {"relaxation_and_ground_state": ["The learned potential PET-MAD, first guess at the structure, which DFT may not use (12 atoms): 12 s on 4 vCPUs (AMD EPYC).", "r²SCAN+rVV10 single point (12 atoms, 24 k-points, spin-polarised): 22 s on 4 vCPUs (Intel Xeon).", "r²SCAN+rVV10 single point (12 atoms, 108 k-points): 10 s on 16 vCPUs (Intel Xeon).", "r²SCAN+rVV10 relaxation (12 atoms, 24 k-points, 5 steps): 12 s on 16 vCPUs (Intel Xeon).", "r²SCAN+rVV10 single point with band energies, 2 runs (12 atoms, 30 k-points): 10 s (bands at 72 k-points) and 27 s (bands at 70 k-points) on 16 vCPUs (Intel Xeon).", "r²SCAN+rVV10 single point with band energies (12 atoms, 30 k-points, bands at 15 k-points): 18 s on 4 vCPUs (Intel Xeon).", "Together these used 19 vCPU-minutes."]}}